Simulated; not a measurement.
{"formula": "Y4Ga2O9", "space_group": "P2_1/c", "property": "refractive index and optical absorption", "method": {"name": "r²SCAN by independent particles, moved to HSE06's gap, without excitons, local fields, phonons or spin–orbit coupling", "program": "dft", "known_error": "In our tests on 54 crystals with direct gaps over 1.2 eV, it missed the refractive index measured below the gap by 3% on average, while Abbe numbers were about a quarter too high, and absorption near the edge was often only half the measured."}, "notes": ["The remaining notes are on the crystal's structure and ground state.", "The gap in r²SCAN is typically 20 to 30% too narrow, by our tests."], "structure": {"cell": {"a": 7.359, "b": 10.535, "c": 11.307, "beta": 107.87}, "sites": [["Y", "4e", 0.0841, 0.115, 0.4095], ["Y", "4e", 0.236, 0.6183, 0.7201], ["Y", "4e", 0.2741, 0.1001, 0.7995], ["Y", "4e", 0.4079, 0.6309, 0.058], ["Ga", "4e", 0.0851, 0.6729, 0.3914], ["Ga", "4e", 0.4463, 0.1678, 0.1209], ["O", "4e", 0.0251, 0.5149, 0.3266], ["O", "4e", 0.0351, 0.2345, 0.7478], ["O", "4e", 0.1179, 0.7393, 0.5455], ["O", "4e", 0.1882, 0.0058, 0.6052], ["O", "4e", 0.3136, 0.2356, 0.9719], ["O", "4e", 0.3213, 0.7315, 0.387], ["O", "4e", 0.3342, 0.0009, 0.3915], ["O", "4e", 0.4333, -0.0018, 0.141], ["O", "4e", 0.4783, 0.2467, 0.7688]], "relaxed_in": "r²SCAN", "starting_structure": "a calculated one from the Materials Project"}, "values": {"refractive_index_at_long_wavelengths": 1.85, "electronic_permittivity": 3.43, "refractive_index_at_589_nm": 1.88, "refractive_index_at_589_nm_by_polarisation": {"at 23° from a": 1.86, "at 41° from c": 1.88, "along b": 1.89}, "birefringence_at_long_wavelengths": 0.026, "birefringence_at_589_nm": 0.028, "abbe_number": 45, "onset_of_direct_absorption_at_1_per_μm_eV": 5.45, "onset_above_band_gap_eV": 0.11, "onset_of_direct_absorption_at_10_per_μm_eV": 6.27, "direct_absorption_at_589_nm_per_μm": 0, "efficiency_of_an_ideal_solar_cell_0.5_μm_thick_by_direct_absorption_percent": 0.0}, "ground_state": {"method": "r²SCAN", "program": "dft", "energy_above_hull_meV_per_atom": 29, "magnetic_order": "none"}, "notes_on_the_results": {"notes": ["Every transition is moved up by 1.05 eV, which makes the least direct gap 5.34 eV, as in HSE06. That is also its band gap.", "The transition across r²SCAN's least direct gap, at Γ, is allowed: its Kane energy 2|p|²/m is 1.43 eV, as a mean over polarisations.", "Some polarisation reaches 1 per μm at 5.35 eV, and at 5.58 eV all of them do, a spread of 0.23 eV. The first polarisation lies nearly perpendicular to the bc plane and the last at 6° from c, 90° apart.", "Up to 12 eV, the mean ε₂, smoothed, has a peak of 4.8 at 10.2 eV.", "The onsets share the error of HSE06's gap. In our tests on crystals other than halides to which it gave 4 to 6 eV, HSE06 missed 14 measured band gaps by 0.4 eV on average, nearly always too narrow, and 28 edges of absorption by as much, either way."]}, "run_times": {"this_property": ["HSE06 single point with band energies (60 atoms, 6 k-points, bands at 6 k-points): 58 s on 32 vCPUs (AMD EPYC).", "r²SCAN single point with independent-particle optics, 2 runs (60 atoms, 24 k-points): 51 s (1 k-point for the optics, 182 empty bands) and 37 min (258 empty bands) on 16 vCPUs (AMD EPYC).", "Together these used 11 vCPU-hours."]}}